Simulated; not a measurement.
{"formula": "Mn2InO5", "space_group": "Cmcm", "property": "orbital make-up of the electronic states", "method": {"name": "r²SCAN+U (U = 1.7 eV on Mn), with Löwdin's projections of the states", "program": "our DFT code", "known_error": "In our tests on eleven compounds of Cr to Ni, VASP's U, which acts on other orbitals than our DFT code's, gave the d states 1 to 9 points more of the valence edge, in one made the lowest empty state another band's, and moved the d states' centre up by up to 0.4 eV and the anion's p down by up to 0.6 in the five where those were compared, while another choice of orbitals often changes a share by 10 to 60% of itself."}, "notes": ["Our DFT code projects the states on free atoms' orbitals, made orthogonal by Löwdin's method, and our own script averages over energy, so counts and shares are approximate.", "A shell's centre is the mean energy of the middle 80% of its filled states, over all its element's atoms, and its marks are the means around their 10% and 90% points. Its count includes its share of the bonds, so a formally empty shell has one too.", "What a shell has below the lowest energy that is counted, as in the 2s bands of N, O and F, is left out, so its count can be short.", "Energies are from the Fermi level, and states are counted down to −12 eV, or −17 for In 5s. A shell may have gaps between its marks, so its centre is a mean and needn't be a level. Weight in a distant band can pull a mark far out, and the centre too.", "The U lowers the filled states of the shell that it acts on and raises the empty ones, so these figures depend on its size.", "Densities of states are of both spins, and are converged to about 5%, except beside narrow peaks and in dips. Those at the Fermi level are averaged over about 0.1 eV, so beside a steep edge they take in its tail.", "The rest of the states lies in shells that aren't named, such as most elements' outer s, or in no orbital, as between the atoms. Most metals' empty p shells aren't projected on, so their neighbours' counts and shares take in part of that weight.", "These states are calculated without spin–orbit coupling, which would split In 5p.", "The remaining notes are on the crystal's structure and ground state.", "r²SCAN+U can choose the wrong magnetic order, or give one to a crystal that really has none."], "caution": "The crystal's structure or ground state is in some doubt; see the notes after the results.", "structure": {"cell": {"a": 3.967, "b": 9.699, "c": 9.967}, "sites": [["Mn", "8f", 0, 0.1374, 0.0552], ["In", "4c", 0, 0.7948, 0.25], ["O", "4c", 0, 0.211, 0.25], ["O", "8f", 0, 0.0474, 0.6092], ["O", "8f", 0, 0.3136, 0.551]], "relaxed_in": "r²SCAN+U (U = 1.7 eV on Mn)", "starting_structure": "a calculated one from the Alexandria database"}, "values": {"filled_shells": {"Mn 3d": {"electrons_per_atom": 4.8, "centre_eV": -4.74, "lower_mark_eV": -6.9, "upper_mark_eV": -2.1}, "In 5s": {"electrons_per_atom": 0.5, "centre_eV": -6.65, "lower_mark_eV": -8.1, "upper_mark_eV": -3.9}, "In 5p": {"electrons_per_atom": 0.7, "centre_eV": -5.15, "lower_mark_eV": -6.9, "upper_mark_eV": -3.0}, "O 2p": {"electrons_per_atom": 5.0, "centre_eV": -4.21, "lower_mark_eV": -6.7, "upper_mark_eV": -2.2}}, "states_at_the_fermi_level_per_eV_per_atom": 0.1, "mean_states_per_eV_per_atom_in_ranges_from_the_fermi_level": {"−1.5 to 0 eV": 0.083, "−0.3 to 0 eV": 0.098, "0 to 0.3 eV": 0.11, "0 to 1.5 eV": 0.25}, "shares_at_the_fermi_level_percent": {"O 2p": 49, "Mn 3d": 46, "In 5p": 1, "the rest": 4}, "states_at_the_fermi_level_per_eV_per_atom_of_its_element": {"Mn 3d": 0.18, "In 5s": 0.001, "In 5p": 0.004, "O 2p": 0.08}}, "ground_state": {"method": "r²SCAN+U", "program": "our DFT code", "energy_above_hull_meV_per_atom": 100, "magnetic_order": "antiferromagnetic"}, "notes_on_the_results": {"notes": ["Within 1.5 eV of the Fermi level the density of states, per eV and atom and averaged over about 0.1 eV, is highest (0.53) at +1.10 eV. It stays above half of that from +0.83 to +1.28 eV. Unaveraged, it is under 0.002, as in a gap or a very light band, from about −1.68 to −1.33 eV.", "The remaining notes are on the crystal's structure and ground state.", "Another structure of this formula, one from the Materials Project in space group Pbam, lies 94 meV per atom below the crystal.", "The electrons with a U may settle in several states, and this is the lowest that a search found in this cell.", "The crystal comes out as a metal with its U, which suits insulators: a U favours moments, and an order of charges or orbitals that would open a gap can be missed."]}, "run_times": {"this_property": ["Our DFT code, r²SCAN+U single point with density of states (32 atoms, 144 k-points, 833-point k-mesh for the density of states, spin-polarised): 2.1 min on 16 vCPUs (AMD EPYC)."]}}